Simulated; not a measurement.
{"formula": "Na2Cu2USe4", "space_group": "C2/m", "property": "relaxed structure and formation energy", "method": {"name": "r²SCAN", "program": "dft", "known_error": "On compounds of Pa to Cm in our tests, with or without rVV10, it missed over 50 measured formation enthalpies by 0.07 to 0.08 eV per atom and 147 volumes by 2.2% on average. Its competing phases and elements may have used any of our builds. Put on one zero, their energies agreed within 0.13 meV per atom in nine of ten, but about one magnetic run in fifty ended in another state."}, "notes": ["A learned potential took the relaxation's first steps, and DFT finished it. No distortion of lower symmetry was looked for, except any that an order of spins or orbitals brings, so the crystal may be unstable against one.", "The hull is built from a list of measured and predicted phases of these elements, in the same method. Most of those were relaxed by a learned potential and then loosely by DFT, which in a few left the potential's cell as it was.", "In our tests the cohesive energies of 22 transition metals missed by 0.4 eV per atom on average, and a compound carries its elements' errors in proportion.", "In our tests the cohesive energies of Th to Cm missed by up to 1 eV per atom.", "A label such as Se1 counts that element's sites, in the structure's order.", "The formation energy is relative to bcc Na, fcc Cu, α-U and trigonal Se.", "Our list of phases has no other structure of this formula, so none was compared.", "A partly filled 5f shell has several states in r²SCAN, and a calculation can end in one that is up to 0.1 eV per atom above the lowest, with another gap and another ranking of the magnetic orders.", "The moments on uranium are the spins alone, without the orbital moment, which opposes the spin and is usually as large or larger. The real moments on uranium, and their order, may be quite different, or they may vanish.", "Uranium has no stable isotope, so this crystal is radioactive.", "Its gap is called direct or indirect in the zone of the magnetic cell, which is twice as large as the crystal's primitive cell and folds its bands. r²SCAN puts the filled 5f levels of uranium too high and the empty ones too low, so the real gap may be much wider than r²SCAN's.", "r²SCAN can choose the wrong magnetic order, or give one to a crystal that really has none."], "values": {"formation_energy_eV_per_atom": -1.1, "energy_above_hull_meV_per_atom": 3, "cohesive_energy_eV_per_atom": 3.94, "band_gap_eV": 0.49, "gap_is_direct": false, "least_direct_gap_eV": 0.55, "density_g_per_cm3": 5.95, "volume_Å3_per_atom": 22.55, "magnetic_order": "antiferromagnetic", "kind_of_order_is_decided_in_this_method": true, "net_moment_μB_per_formula_unit": 0.0, "dimensions_of_bonding": 3, "is_polar": false, "nearest_neighbours_Å": {"Cu–Se": 2.44, "U–Se": 2.83, "Na–Se": 3.01}, "neighbours": {"Na": "7 Se at 3.01 to 3.36 Å and 1 Cu at 3.31 Å", "Cu": "4 Se (1 at 2.44, 2 at 2.50 and 1 at 2.51 Å) and 2 Cu at 2.72 Å [CuSe₄ tetrahedron, angles 102 to 114°]", "U": "6 Se (2 at 2.83 and 4 at 2.85 Å) [USe₆ octahedron]", "Se1": "3 Cu (2 at 2.50 and 1 at 2.51 Å), 1 U at 2.83 Å and 3 Na (2 at 3.01 and 1 at 3.36 Å)", "Se2": "1 Cu at 2.44 Å, 2 U at 2.85 Å and 4 Na (2 at 3.20 and 2 at 3.26 Å)"}, "shortest_distances_of_other_pairs_Å": {"Cu–U": 3.39, "Na–Na": 3.58, "Na–U": 3.94}, "lowest_mixture_of_other_formulas": [{"formula": "NaCuUSe3", "space_group": "Cmcm", "share_of_atoms": 0.5, "formation_energy_eV_per_atom": -1.26, "structure_is_from": "OQMD"}, {"formula": "Na3Cu4Se4", "space_group": "Pbam", "share_of_atoms": 0.306, "formation_energy_eV_per_atom": -0.692, "structure_is_by_analogy": true}, {"formula": "Na2USe3", "space_group": "C2/m", "share_of_atoms": 0.167, "formation_energy_eV_per_atom": -1.569, "structure_is_by_analogy": true}, {"formula": "Cu", "share_of_atoms": 0.028}], "energy_above_that_mixture_meV_per_atom": 3}, "structure": {"cell": {"a": 14.559, "b": 4.025, "c": 7.553, "beta": 113.47}, "sites": [["Na", "4i", 0.1326, 0, 0.5678], ["Cu", "4i", 0.3138, 0, 0.0059], ["U", "2a", 0, 0, 0], ["Se", "4i", 0.2106, 0, 0.2045], ["Se", "4i", 0.4845, 0, 0.2539]], "relaxed_in": "r²SCAN", "before_relaxation": {"source": "a calculated one, made by putting other elements into a structure from the Materials Project or the Crystallography Open Database and relaxing it with the learned potential PET-OMat", "space_group": "C2/m", "cell": {"a": 14.502, "b": 3.999, "c": 7.52, "beta": 110.54}, "sites": [["Na", "4i", 0.1351, 0, 0.569], ["Cu", "4i", 0.3144, 0, 0.004], ["U", "2a", 0, 0, 0], ["Se", "4i", 0.2056, 0, 0.2064], ["Se", "4i", 0.4789, 0, 0.251]]}}, "notes_on_the_results": {"notes": ["Through its 7 Se, Na shares faces with 3 Na and 1 U, edges with 4 Na, 3 Cu and 1 U, and corners with 7 Cu and 6 U. Through its 4 Se, Cu shares edges with 3 Na, 2 Cu and 2 U, and corners with 7 Na, 2 Cu (Cu–Se–Cu 107°) and 1 U. Through its 6 Se, U shares faces with 2 Na, edges with 2 Na, 4 Cu and 2 U, and corners with 12 Na and 2 Cu.", "The relaxed crystal is itself among the listed phases, one from OQMD.", "Its bands and formation energy have no values with spin–orbit coupling, since the further runs for that didn't find the crystal's gap again, even without the coupling. In r²SCAN their gaps are 0.35 eV with it and none without it, on their own k-mesh."]}, "run_times": {"relaxation_and_ground_state": ["The learned potential PET-OMat, first guess at the structure, which DFT may not use (9 atoms): 9 s on 4 vCPUs (AMD EPYC).", "r²SCAN single point, 4 runs (9 atoms): from 22 s (48 k-points, spin-polarised) to 48 s (96 k-points, spin-polarised, light settings) on 4 vCPUs (Intel Xeon), summing to 2.3 min.", "r²SCAN single point, 10 runs (spin-polarised): from 11 s to 61 s (both of those: 18 atoms, 48 k-points, light settings) on 16 vCPUs, summing to 4.3 min.", "r²SCAN relaxation (9 atoms, 200 k-points, spin-polarised, 10 steps): 3.4 min on 16 vCPUs (AMD EPYC).", "r²SCAN single point with band energies, 4 runs (18 atoms, spin-polarised): from 11 s (36 k-points, bands at 11 k-points) to 90 s (120 k-points, bands at 132 k-points) on 16 vCPUs, summing to 2.6 min.", "r²SCAN+SOC single point with band energies (18 atoms, 36 k-points, bands at 11 k-points): 41 s on 16 vCPUs (AMD EPYC).", "Together these used 3.1 vCPU-hours."]}}